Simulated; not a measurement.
{"formula": "CaFeSi2", "space_group": "P2_1/m", "property": "orbital make-up of the electronic states", "method": {"name": "r²SCAN, with Löwdin's projections of the states", "program": "our DFT code", "known_error": "In our tests on 61 crystals, our DFT code and VASP agreed within 0.05 eV on a centre and 1 point on a share nine times in ten, but another choice of orbitals often changes a share by 10 to 60% of itself, and typically moves a centre by 0.1 eV, or by 0.3 for an early metal's d and 0.7 for a metal's p."}, "notes": ["Our DFT code projects the states on free atoms' orbitals, made orthogonal by Löwdin's method, and our own script averages over energy, so counts and shares are approximate.", "A shell's centre is the mean energy of the middle 80% of its filled states, over all its element's atoms, and its marks are the means around their 10% and 90% points. Its count includes its share of the bonds, so a formally empty shell has one too.", "Energies are from the Fermi level, and states are counted down to −12 eV, or −17 for Si 3p. A shell may have gaps between its marks, so its centre is a mean and needn't be a level. Weight in a distant band can pull a mark far out, and the centre too.", "Densities of states are of both spins, and are converged to about 5%, except beside narrow peaks and in dips. Those at the Fermi level are averaged over about 0.1 eV, so beside a steep edge they take in its tail.", "The rest of the states lies in shells that aren't named, such as most elements' outer s, or in no orbital, as between the atoms. Most metals' empty p shells aren't projected on, so their neighbours' counts and shares take in part of that weight.", "The empty d shell of Ca is projected on for the shares, and not for the counts.", "The d shell of Ca is wide enough to take in part of the neighbours' states, so its weight at the Fermi level can be too high.", "The remaining notes are on the crystal's structure and ground state.", "r²SCAN puts the magnetic metals Cr, Fe and Co too low in energy beside many of their compounds, so one that has been made can seem unstable, most of all where that element is among its competing phases.", "r²SCAN can give a metal moments that are too large, or that the real one lacks, and can choose the wrong order."], "values": {"filled_shells": {"Fe 3d": {"electrons_per_atom": 7.0, "centre_eV": -2.3, "lower_mark_eV": -4.2, "upper_mark_eV": -0.7}, "Si 3p": {"electrons_per_atom": 3.3, "centre_eV": -3.41, "lower_mark_eV": -7.3, "upper_mark_eV": -1.1}}, "states_at_the_fermi_level_per_eV_per_atom": 0.39, "mean_states_per_eV_per_atom_in_ranges_from_the_fermi_level": {"−1.5 to 0 eV": 0.58, "−0.3 to 0 eV": 0.41, "0 to 0.3 eV": 0.35, "0 to 1.5 eV": 0.5}, "shares_at_the_fermi_level_percent": {"Fe 3d": 51, "Si 3p": 25, "Ca 3d": 16, "the rest": 8}, "states_at_the_fermi_level_per_eV_per_atom_of_its_element": {"Ca 3d": 0.25, "Fe 3d": 0.8, "Si 3p": 0.2}}, "structure": {"cell": {"a": 4.464, "b": 3.803, "c": 8.22, "beta": 100.35}, "sites": [["Ca", "2e", 0.0717, 0.25, 0.1959], ["Fe", "2e", 0.3856, 0.25, 0.6135], ["Si", "2e", 0.4692, 0.25, 0.9096], ["Si", "2e", 0.8446, 0.25, 0.5243]], "relaxed_in": "r²SCAN", "starting_structure": "a calculated one from the Alexandria database"}, "ground_state": {"method": "r²SCAN", "program": "our DFT code", "energy_above_hull_meV_per_atom": 41, "magnetic_order": "antiferromagnetic"}, "notes_on_the_results": {"notes": ["Within 1.5 eV of the Fermi level the density of states, per eV and atom and averaged over about 0.1 eV, is highest (0.75) at −0.80 eV. Within 1.5 eV of the Fermi level it is lowest (0.33) at +0.20 eV."]}, "run_times": {"this_property": ["Our DFT code, r²SCAN single point with density of states, 2 runs (16 atoms, 225 k-points, 1,088-point k-mesh for the density of states, spin-polarised): 63 to 67 s each on 16 vCPUs (AMD EPYC).", "Of these, the runs added for the analysis of the shells (methods run: r²SCAN) used 17 vCPU-minutes.", "Of these, the runs added for the analysis of the Fermi level (methods run: r²SCAN) used 18 vCPU-minutes.", "A calculation may also rest on runs that weren't added for it."]}}